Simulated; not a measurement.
{"formula": "La2HgI6", "space_group": "P-31m", "property": "relaxed structure and formation energy", "method": {"name": "r²SCAN+rVV10", "program": "our DFT code"}, "notes": ["A learned potential took the relaxation's first steps, and DFT finished it. No distortion of lower symmetry was looked for, except any that an order of spins or orbitals brings, so the crystal may be unstable against one.", "The values with spin–orbit coupling rest on a further run, with no atom moved. All the others leave it out. In our tests on six compounds, our DFT code and VASP differed by 0.01 eV per atom on average in the coupling's effect on the formation energy.", "The hull is built from a list of measured and predicted phases of these elements, in the same method. Most of those were relaxed by a learned potential and then loosely by DFT, which in a few left the potential's cell as it was.", "Our list of phases has no other structure of this formula, so none was compared.", "The gap of a halide in r²SCAN+rVV10 is typically 25 to 35% too narrow, by our tests."], "caution": "Some of these results are doubtful; see the notes after them.", "structure": {"cell": {"a": 8.176, "c": 7.599}, "sites": [["La", "2c", "1/3", "2/3", 0], ["Hg", "1b", 0, 0, 0.5], ["I", "6k", 0.3786, 0, 0.2468]], "relaxed_in": "r²SCAN+rVV10", "before_relaxation": {"source": "a calculated one from the Alexandria database", "space_group": "P-31m", "cell": {"a": 8.217, "c": 9.24}, "sites": [["La", "2c", "1/3", "2/3", 0], ["Hg", "1b", 0, 0, 0.5], ["I", "6k", 0.3712, 0, 0.1997]]}}, "values": {"formation_energy_eV_per_atom": -1.439, "energy_above_hull_meV_per_atom": 137, "cohesive_energy_eV_per_atom": 3.43, "band_gap_eV": 1.97, "gap_is_direct": false, "least_direct_gap_eV": 2.07, "density_g_per_cm3": 4.68, "volume_Å3_per_atom": 48.88, "magnetic_order": "none", "formation_energy_with_spin_orbit_eV_per_atom": -1.416, "band_gap_with_spin_orbit_eV": 1.93, "least_direct_gap_with_spin_orbit_eV": 2.01, "dimensions_of_bonding": 3, "is_polar": false, "nearest_neighbours_Å": {"La–I": 3.17, "Hg–I": 3.64}, "neighbours": {"La": "6 I at 3.17 Å [LaI₆ octahedron, angles 84 to 100°]", "Hg": "6 I at 3.64 Å [HgI₆ octahedron, angles 85 to 95°]", "I": "2 La at 3.17 Å (96° apart) and 1 Hg at 3.64 Å"}, "lowest_mixture_of_other_formulas": [{"formula": "LaI3", "space_group": "Cmcm", "share_of_atoms": 0.889, "formation_energy_eV_per_atom": -1.773, "structure_is_from": "the Materials Project"}, {"formula": "Hg", "share_of_atoms": 0.111}], "energy_above_that_mixture_meV_per_atom": 137}, "notes_on_the_results": {"notes": ["The crystal's relaxation moved far from the starting structure.", "Through its 6 I, La shares edges with 3 La, and corners with 6 Hg. Through its 6 I, Hg shares corners with 12 La.", "The crystal's strongest bonds, judged by their lengths, formed layers before its relaxation, and now form a three-dimensional network. A bond that joins them, Hg–I, has shortened from 4.12 to 3.64 Å.", "The formation energy is relative to double hcp La, solid Hg and solid I₂.", "No moments survive from a start with parallel spins.", "The band gap is indirect, from A to a point near k = (0.64, −0.31, 0.08). The least direct gap lies at A. Here k is in the reciprocal axes of the conventional cell."], "on_the_method": {"known_error": "On compounds with a large volume per atom in our tests, it missed measured formation enthalpies by 0.06 eV per atom and volumes by 1.7% on average. Its competing phases and elements may have used any of our builds. Put on one zero, their energies agreed within 0.13 meV per atom in nine of ten, but about one magnetic run in fifty ended in another state."}}, "run_times": {"relaxation_and_ground_state": ["The learned potential PET-MAD, first guess at the structure, which DFT may not use (9 atoms): 13 s on 4 vCPUs (AMD EPYC).", "Our DFT code, r²SCAN+rVV10 single point, 2 runs (9 atoms, 3×3×3 k-mesh): 11 s and 23 s (spin-polarised) on 4 vCPUs (Intel Xeon).", "Our DFT code, r²SCAN+rVV10 relaxation, 2 runs (9 atoms, 3×3×3 k-mesh): 16 s (2 steps) and 36 s (8 steps) on 4 vCPUs (Intel Xeon).", "Our DFT code, r²SCAN+rVV10 relaxation (9 atoms, 96 k-points, 2 steps): 13 s on 16 vCPUs (Intel Xeon).", "Our DFT code, r²SCAN+rVV10 single point with band energies (9 atoms, 3×3×3 k-mesh, bands at 39 k-points): 14 s on 16 vCPUs (Intel Xeon).", "Our DFT code, r²SCAN+rVV10 single point with band energies, 2 runs (9 atoms, 3×3×3 k-mesh): 20 s (bands at 22 k-points) and 21 s (bands at 21 k-points) on 4 vCPUs (Intel Xeon).", "Our DFT code, r²SCAN+rVV10+SOC single point with band energies (9 atoms, 3×3×3 k-mesh, bands at 10 k-points): 14 s on 16 vCPUs (Intel Xeon).", "Together these used 20 vCPU-minutes."]}}